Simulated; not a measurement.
{"formula": "LiRuCl6", "space_group": "C2/m", "property": "magnetic ground state among collinear orders", "method": {"name": "r²SCAN+rVV10", "program": "dft", "known_error": "On insulators without a U in our tests, it told rightly whether a magnet has a net moment or is an antiferromagnet in 124 of 135, missed measured ordered moments by 0.4 μB on average, and gave an order to 9 of 22 that really have none. Its competing phases and elements may have used any of our builds. Put on one zero, their energies agreed within 0.13 meV per atom in nine of ten, but about one magnetic run in fifty ended in another state."}, "notes": ["The moments are spins alone, and a site's is that within a sphere whose radius is about 0.4 of its atom's shortest bond. That holds only a third to three quarters of a 4d or 5d ion's spin.", "A label such as Cl1 counts that element's sites, in the structure's order.", "Without a U, the gap in r²SCAN+rVV10 of a compound with moments on an open d shell can be several times too narrow."], "caution": "Some of these results are doubtful; see the notes after them.", "structure": {"cell": {"a": 6.11, "b": 10.431, "c": 6.034, "beta": 110.7}, "sites": [["Li", "2a", 0, 0, 0], ["Ru", "2d", 0, 0.5, 0.5], ["Cl", "4i", 0.2683, 0, 0.7252], ["Cl", "8j", 0.2333, 0.3432, 0.7415]], "relaxed_in": "r²SCAN+rVV10", "starting_structure": "a calculated one from the Alexandria database"}, "values": {"magnetic_order": "antiferromagnetic", "kind_of_order_is_decided_in_this_method": true, "net_moment_μB_per_formula_unit": 0.0, "site_moments_μB": {"Ru": [1.71, -1.71], "Cl1": [0.12, -0.12], "Cl2": [0.08, -0.08]}, "list_of_orders": [{"order": "the ground state's order (spins opposed in half of the Ru–Ru pairs at 6.05 Å and all at 6.06 Å)", "energy_meV_per_magnetic_atom": -30}, {"order": "spins opposed in all of the Ru–Ru pairs at 6.05 Å and all at 6.06 Å", "energy_meV_per_magnetic_atom": -28}, {"order": "spins opposed in half of the Ru–Ru pairs at 6.05 Å and none at 6.06 Å", "energy_meV_per_magnetic_atom": -19.9}, {"order": "spins opposed in none of the Ru–Ru pairs at 6.05 Å and all at 6.06 Å", "energy_meV_per_magnetic_atom": -17.4}, {"order": "parallel spins", "energy_meV_per_magnetic_atom": 0}]}, "ground_state": {"method": "r²SCAN+rVV10", "program": "dft", "energy_above_hull_meV_per_atom": 25}, "notes_on_the_results": {"notes": ["By their coarse meshes of k-points, the list's energies can be several meV off.", "Spins are opposed in 2/3 of the Ru–Ru pairs at 6.04 Å and in all at 6.11 Å. The spins form alternating (1 1 −1) layers, 4.5 Å apart. With its spins parallel, the net moment is 3.00 μB per formula unit, which counts the spin outside the spheres too.", "This is the lowest state found from 11 collinear starts. The list's distances and energies, per Ru, are from rougher runs with fewer k-points, on the structure relaxed from parallel spins. With the two compared states relaxed and with the full k-points, this state lies 30 meV per Ru below parallel spins. The list leaves out further states, from −11.2 up.", "In its magnetic order, a distortion strains the crystal by up to 0.2% and shifts atoms by up to 0.01 Å, which is averaged out in the structure that is given.", "The ground state leaves out spin–orbit coupling, which is strong on Ru, and can change or remove the moments, and with them the order and any gap."]}}